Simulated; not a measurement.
{"formula": "C7H5N4Tl", "space_group": "C2/c", "property": "electric field gradients and quadrupole couplings", "method": {"name": "r²SCAN+rVV10", "program": "dft", "known_error": "In our tests on 74 crystals, 83 quadrupole couplings of various elements lay typically 10% from the measured ones, and within 25% four times in five, though small ones can be far off."}, "notes": ["The gradients are for atoms at rest. Vzz is the tensor's principal value of largest size. A coupling is the size of eQVzz/h, for the isotope's tabulated quadrupole moment Q (Stone, IAEA, INDC(NDS)-0833, 2021). A site's number counts its element's sites in the structure's order.", "Spin–orbit coupling is left out, which can move the gradients at and beside Tl. In our tests it moved some heavy elements' by next to nothing, and Bi's in Bi₂Se₃ by over half.", "We haven't compared a gradient at Tl with measurement, so the known error doesn't cover it.", "Our tests had no ²H, and no ¹⁴N in a molecule. Where water or a CH₃, NH₃ or NH₄ group turns, a measured coupling is an average, and can be far smaller.", "The remaining notes are on the crystal's structure and ground state.", "The gap in r²SCAN+rVV10 is typically 20 to 30% too narrow, by our tests.", "With spin–orbit coupling a gap in r²SCAN+rVV10 is usually too narrow, so it needn't be nearer the real one than the gap without."], "caution": "Some of these results are doubtful; see the notes after them.", "values": {"sites": {"Tl": {"Vzz_1e21_V_per_m2": 8.29, "asymmetry": 0.27}, "C1": {"Vzz_1e21_V_per_m2": -1.79, "asymmetry": 0.81}, "C2": {"Vzz_1e21_V_per_m2": 2.34, "asymmetry": 0.66}, "C3": {"Vzz_1e21_V_per_m2": 2.88, "asymmetry": 0.12}, "C4": {"Vzz_1e21_V_per_m2": 2.97, "asymmetry": 0.15}, "C5": {"Vzz_1e21_V_per_m2": 2.85, "asymmetry": 0.2}, "C6": {"Vzz_1e21_V_per_m2": 2.98, "asymmetry": 0.13}, "C7": {"Vzz_1e21_V_per_m2": 2.89, "asymmetry": 0.2}, "N1": {"Vzz_1e21_V_per_m2": -7.9, "asymmetry": 0.66, "Vzz_axis": "at 53° to its shortest bond (to N)", "isotope": "14N", "quadrupole_coupling_size_MHz": 3.91, "highest_NQR_line_MHz": 3.57}, "N2": {"Vzz_1e21_V_per_m2": -8.19, "asymmetry": 0.55, "Vzz_axis": "at 55° to its shortest bond (to N)", "isotope": "14N", "quadrupole_coupling_size_MHz": 4.05, "highest_NQR_line_MHz": 3.59}, "N3": {"Vzz_1e21_V_per_m2": -7.53, "asymmetry": 0.55, "Vzz_axis": "at 65° to its shortest bond (to N)", "isotope": "14N", "quadrupole_coupling_size_MHz": 3.72, "highest_NQR_line_MHz": 3.3}, "N4": {"Vzz_1e21_V_per_m2": -8.34, "asymmetry": 0.4, "Vzz_axis": "at 64° to its shortest bond (to N)", "isotope": "14N", "quadrupole_coupling_size_MHz": 4.12, "highest_NQR_line_MHz": 3.51}, "H1": {"Vzz_1e21_V_per_m2": 2.81, "asymmetry": 0.06, "isotope": "2H", "quadrupole_coupling_size_MHz": 0.194, "highest_NQR_line_MHz": 0.148}, "H2": {"Vzz_1e21_V_per_m2": 2.87, "asymmetry": 0.07, "isotope": "2H", "quadrupole_coupling_size_MHz": 0.198, "highest_NQR_line_MHz": 0.152}, "H3": {"Vzz_1e21_V_per_m2": 2.92, "asymmetry": 0.06, "isotope": "2H", "quadrupole_coupling_size_MHz": 0.201, "highest_NQR_line_MHz": 0.154}, "H4": {"Vzz_1e21_V_per_m2": 2.87, "asymmetry": 0.07, "isotope": "2H", "quadrupole_coupling_size_MHz": 0.198, "highest_NQR_line_MHz": 0.152}, "H5": {"Vzz_1e21_V_per_m2": 2.89, "asymmetry": 0.06, "isotope": "2H", "quadrupole_coupling_size_MHz": 0.199, "highest_NQR_line_MHz": 0.153}}}, "structure": {"cell": {"a": 32.35, "b": 3.776, "c": 12.617, "beta": 98.43}, "sites": [["Tl", "8f", 0.0384, 0.0115, 0.3958], ["C", "8f", 0.0979, 0.3763, 0.1455], ["C", "8f", 0.1382, 0.237, 0.1272], ["C", "8f", 0.1506, 0.2478, 0.0257], ["C", "8f", 0.1652, 0.0957, 0.2134], ["C", "8f", 0.1898, 0.1208, 0.0116], ["C", "8f", 0.2041, -0.0327, 0.1986], ["C", "8f", 0.2165, -0.0197, 0.0977], ["N", "8f", 0.0356, 0.4256, 0.6194], ["N", "8f", 0.0487, 0.4285, 0.723], ["N", "8f", 0.0661, 0.4531, 0.0681], ["N", "8f", 0.0877, 0.4487, 0.2424], ["H", "8f", 0.1303, 0.3645, 0.9586], ["H", "8f", 0.155, 0.0865, 0.2914], ["H", "8f", 0.1996, 0.1347, 0.9332], ["H", "8f", 0.2248, 0.1444, 0.7654], ["H", "8f", 0.247, 0.1198, 0.5863]], "relaxed_in": "r²SCAN+rVV10", "starting_structure": "a measured one from the Crystallography Open Database"}, "ground_state": {"method": "r²SCAN+rVV10", "program": "dft", "energy_above_hull_meV_per_atom": 243, "magnetic_order": "none"}, "notes_on_the_results": {"notes": ["By Löwdin's projections, N1's p orbital along the axis of Vzz holds 1.44 electrons, and the two across it 1.09 each on average; N2's p orbital along the axis of Vzz holds 1.44 electrons, and the two across it 1.09 each on average; N4's p orbital along the axis of Vzz holds 1.53 electrons, and the two across it 1.12 each on average. These counts move charge from anions to cations, so they compare only between sites with like neighbours, and to about 0.03 electron. In our tests such counts followed large changes of a gradient, but not always those of about 10%.", "Where the asymmetry is near 1, Vzz's sign and axis say little.", "The remaining notes are on the crystal's structure and ground state.", "The ground state's band edges weren't searched for again with spin–orbit coupling, so its gap with that may be too wide."]}, "run_times": {"this_property": ["r²SCAN+rVV10 single point with electric field gradients (68 atoms, 60 k-points): 30 s on 16 vCPUs (AMD EPYC).", "r²SCAN+rVV10 single point (68 atoms, 60 k-points): 41 s on 16 vCPUs (AMD EPYC).", "Together these used 19 vCPU-minutes."]}}